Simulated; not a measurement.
{"material": "amorphous SiO₂/largely crystalline HfO₂ with an oxide layer of 50% Sr and 50% V", "family": "dipole layers between amorphous silica and largely crystalline hafnia", "design": {"dopant": "V", "codopant": "Sr", "share": 50}, "added_cations_1e14_per_cm2": {"Sr": 3.63, "V": 3.63}, "method": "Learned potentials made this structure. NEP89 quenched the two films, and PET-MAD relaxed them, and then, with every mass set to 25 u, melted the middle of the stack at 5000 K, held it at 3200 K for 4.5 ps, cooled it to 1400 K in 9 ps and then to 100 K, and relaxed it. r²SCAN at 500 eV (PAW, Γ point, dipole correction) then relaxed it for up to 12 steps, towards 0.12 eV/Å. Atoms tagged 0 stayed where the potentials put them, and those tagged 2 moved as one body. The undoped stacks' and crystalline oxides' values were calculated beforehand in the DFT code, with the same PAW files. A threshold shift is the vacuum step of a blank, which is the same stack with a layer of HfO₂, less this stack's.", "check_against_measurements": "This method missed its check: for six elements, differences between mean shifts were 0.32 V off, where 0.25 was allowed and predicting no change gives 0.44. That supports a large change's direction, and not its size. The other quantities are unchecked. Measured with Sr alone, in other stacks: the most negative of five caps of unknown dose (Kirsch et al., Applied Physics Letters, 2008), whose shifts were 0.25 to 0.6 V in size (Sivasubramani et al., VLSI Symposium 2007). No measured shift was compared for V.", "limits": "There is no silicon channel, gate metal or fixed charge, and the layer was put at the interface by hand. The potentials have no explicit long-range electrostatics. PET-MAD's energies favour large dipoles more than r²SCAN's do, so it probably exaggerates differences between layers. The slab's free faces can set its gap. The melt's height is fixed by an assumed volume for each oxide, which the added thickness mostly repeats.", "note": "This is one small glass. Its step scatters from glass to glass by 0.6 to 1.2 V, depending on the layer, so only the mean of many is a prediction. A state's shares are as the DFT code divides it among the atoms, and another division would give other shares.", "zero_of_the_shifts": "The blank only adds HfO₂ to HfO₂, which should shift nothing, yet its vacuum step lies 0.26 ± 0.05 V from that of the stack with no layer, for an unknown cause. So the zero of these shifts is unsure by about that much, and those from the blank were mostly more negative than the measured ones.", "threshold_shift_of_all_cells_V": {"mean": -0.648, "standard_error": 0.08, "cells": 126, "mean_from_the_stack_with_no_layer": -0.387}, "r2SCAN": {"vacuum_step_hafnia_less_silica_eV": 0.619, "slab_gap_eV": 1.121, "highest_filled_state_shares": {"O": 0.94, "Si": 0.0, "Hf": 0.04, "V": 0.0, "Sr": 0.02}, "lowest_empty_state_shares": {"O": 0.28, "Si": 0.02, "Hf": 0.0, "V": 0.7, "Sr": 0.0}, "threshold_shift_V": -2.212, "largest_force_left_eV_per_angstrom": 0.097, "dopants": {"Sr": {"effective_coordination_number": 4.92, "oxygen_bond_angstrom": 2.529, "share_of_its_oxygens_on_Si": 0.35, "share_of_its_oxygens_on_Hf": 0.53}, "V": {"effective_coordination_number": 3.86, "oxygen_bond_angstrom": 1.724, "share_of_its_oxygens_on_Si": 0.38, "share_of_its_oxygens_on_Hf": 0.31}}, "Si_O_Si_bridges": 43, "oxygens_on_one_Si": 10, "O_O_bonds": 0}, "structure_from_the_learned_potentials": {"cell_angstrom": [10.5, 10.5, 30.0], "elements": "O O O Si O O Si O O Si Si Si O O Si Si O Si O Si O Si Si Si O O Si O Si O O O Si Si O O Si O O Si O O Si O O O O O O O O O O Si O Si Si O O Si O O O O O O O O Si O O O O O O O Hf Hf Hf Hf Hf Hf O Hf O Hf O O O O Hf O Hf O O O Hf O O Hf O O O O O O Hf Hf O O O O Hf Hf O O O O O O O O O O Hf O O O O O Hf Hf Hf Hf O Hf O Hf O O O O O Hf O V Sr O O O O O Sr O O Sr O O O V V O V Sr O O", "tags": "1001000010000011101111011111001000101000010000101111001100011000011101012112222121111112122211222211221111112121212121112122212122112222121212211111111111111111111111", "positions_angstrom": [[1.155, 10.31, 12.878], [1.394, 6.51, 7.648], [8.62, 4.161, 5.39], [0.009, 9.225, 12.448], [8.257, 10.079, 8.93], [5.277, 7.773, 5.862], [3.845, 8.242, 6.43], [9.301, 0.424, 6.829], [4.9, 8.398, 10.335], [4.896, 7.31, 9.141], [1.675, 0.043, 9.016], [8.517, 4.153, 8.518], [9.757, 8.275, 7.562], [2.667, 0.768, 7.979], [9.046, 8.974, 10.013], [5.48, 4.48, 10.774], [4.193, 3.973, 11.644], [6.628, 7.547, 6.716], [2.242, 6.907, 14.585], [7.174, 8.476, 17.084], [3.834, 2.104, 9.95], [7.939, 7.868, 12.365], [4.367, 3.67, 6.433], [2.563, 0.078, 12.104], [9.972, 9.846, 11.028], [9.434, 3.89, 12.137], [8.326, 4.957, 11.535], [8.521, 6.341, 12.409], [2.022, 5.938, 6.265], [6.277, 7.185, 8.283], [6.403, 8.055, 12.886], [3.202, 4.806, 6.299], [3.911, 0.792, 6.968], [8.727, 9.536, 7.48], [6.142, 3.171, 9.946], [3.847, 7.892, 8.034], [0.628, 3.771, 12.537], [3.892, 2.138, 6.01], [4.679, 3.568, 8.023], [0.535, 7.675, 8.368], [0.061, 2.708, 6.559], [6.728, 4.708, 11.824], [7.195, 4.681, 6.061], [7.486, 8.92, 6.648], [1.434, 8.998, 8.612], [0.747, 5.16, 5.548], [4.566, 9.632, 18.992], [3.81, 9.864, 6.188], [10.089, 7.647, 9.753], [7.815, 8.298, 10.807], [3.205, 1.53, 12.428], [1.601, 3.182, 11.319], [7.202, 4.192, 7.599], [10.064, 4.243, 6.21], [4.952, 5.821, 9.941], [1.057, 6.618, 13.521], [5.148, 2.332, 8.951], [7.341, 6.294, 6.0], [0.371, 0.977, 8.815], [3.185, 2.727, 11.307], [2.254, 10.479, 10.521], [2.702, 7.331, 5.676], [9.688, 4.899, 7.661], [8.979, 2.593, 8.635], [5.714, 4.137, 5.583], [0.804, 7.824, 12.46], [1.184, 5.29, 12.621], [8.458, 4.953, 9.927], [9.943, 1.676, 7.683], [3.682, 9.463, 12.582], [5.21, 1.019, 7.964], [6.31, 7.58, 16.086], [9.946, 0.891, 24.61], [1.217, 9.684, 19.075], [10.026, 9.656, 21.012], [1.196, 3.284, 22.594], [2.949, 4.701, 23.075], [1.196, 2.039, 24.181], [8.202, 7.283, 24.185], [10.171, 5.664, 19.181], [6.448, 4.702, 23.074], [8.132, 3.196, 20.437], [2.955, 1.936, 20.65], [8.096, 8.39, 20.444], [1.021, 8.532, 16.396], [2.95, 0.501, 19.05], [6.458, 7.121, 20.622], [8.208, 8.533, 22.602], [9.809, 1.986, 20.568], [1.198, 5.812, 22.794], [9.949, 9.947, 23.088], [1.2, 8.533, 22.601], [1.238, 3.07, 20.458], [3.03, 7.107, 20.794], [9.952, 8.58, 24.564], [2.948, 8.582, 24.558], [8.197, 2.036, 24.18], [2.946, 3.334, 24.55], [8.674, 8.648, 16.324], [6.328, 5.695, 19.08], [9.947, 3.332, 24.555], [4.697, 0.563, 22.791], [1.291, 4.391, 18.897], [8.277, 10.015, 19.217], [6.36, 9.693, 20.882], [4.626, 6.969, 18.764], [4.675, 8.281, 20.485], [2.98, 5.736, 19.264], [4.699, 5.816, 22.786], [7.56, 7.518, 18.393], [6.445, 3.333, 24.545], [2.913, 4.451, 20.925], [2.946, 9.95, 23.084], [6.327, 0.434, 19.143], [2.952, 6.139, 24.603], [9.118, 3.452, 16.225], [8.2, 0.56, 22.795], [10.067, 4.47, 20.923], [1.304, 6.938, 19.081], [1.175, 1.744, 18.865], [2.947, 0.893, 24.606], [6.947, 2.168, 15.735], [1.195, 0.561, 22.796], [4.695, 3.289, 22.591], [6.447, 9.95, 23.083], [6.425, 4.465, 20.857], [6.449, 6.139, 24.602], [6.527, 1.922, 20.679], [8.203, 3.284, 22.593], [8.2, 5.812, 22.791], [10.104, 0.403, 19.375], [4.714, 3.011, 20.445], [4.696, 2.039, 24.175], [4.7, 7.286, 24.181], [9.948, 6.137, 24.607], [9.949, 4.699, 23.079], [4.734, 1.675, 18.875], [1.199, 7.284, 24.186], [9.734, 7.217, 20.394], [6.45, 8.581, 24.555], [2.936, 9.65, 20.958], [4.698, 8.538, 22.599], [6.445, 0.893, 24.604], [1.26, 8.325, 20.535], [10.401, 6.43, 14.654], [10.099, 9.626, 16.194], [8.822, 2.028, 14.147], [6.01, 10.498, 11.691], [2.841, 0.424, 17.08], [10.279, 6.087, 17.098], [10.094, 10.484, 14.797], [4.656, 4.455, 19.004], [4.072, 8.689, 16.693], [6.731, 4.594, 17.102], [2.467, 6.138, 16.977], [1.304, 2.144, 16.41], [0.595, 2.909, 13.871], [9.026, 8.83, 13.122], [8.286, 4.824, 19.117], [5.287, 9.11, 11.899], [7.598, 3.09, 16.945], [10.016, 0.411, 17.264], [1.133, 6.762, 16.19], [8.228, 6.005, 15.674], [6.488, 9.904, 17.322], [7.744, 2.156, 18.488]]}, "structure_after_r2SCAN": {"cell_angstrom": [10.5, 10.5, 30.0], "elements": "O O O Si O O Si O O Si Si Si O O Si Si O Si O Si O Si Si Si O O Si O Si O O O Si Si O O Si O O Si O O Si O O O O O O O O O O Si O Si Si O O Si O O O O O O O O Si O O O O O O O Hf Hf Hf Hf Hf Hf O Hf O Hf O O O O Hf O Hf O O O Hf O O Hf O O O O O O Hf Hf O O O O Hf Hf O O O O O O O O O O Hf O O O O O Hf Hf Hf Hf O Hf O Hf O O O O O Hf O V Sr O O O O O Sr O O Sr O O O V V O V Sr O O", "tags": "1001000010000011101111011111001000101000010000101111001100011000011101012112222121111112122211222211221111112121212121112122212122112222121212211111111111111111111111", "positions_angstrom": [[1.126, 10.38, 12.901], [1.394, 6.51, 7.648], [8.62, 4.161, 5.39], [-0.056, 9.335, 12.467], [8.257, 10.079, 8.93], [5.277, 7.773, 5.862], [3.845, 8.242, 6.43], [9.301, 0.424, 6.829], [4.867, 8.378, 10.344], [4.896, 7.31, 9.141], [1.675, 0.043, 9.016], [8.517, 4.153, 8.518], [9.757, 8.275, 7.562], [2.667, 0.768, 7.979], [9.052, 8.999, 10.02], [5.501, 4.482, 10.768], [4.232, 3.974, 11.654], [6.628, 7.547, 6.716], [2.184, 7.215, 14.51], [7.082, 9.294, 17.075], [3.822, 2.139, 9.947], [7.912, 7.931, 12.338], [4.367, 3.67, 6.433], [2.528, 0.104, 12.115], [9.935, 9.912, 11.02], [9.481, 4.005, 12.127], [8.343, 5.018, 11.52], [8.504, 6.414, 12.356], [2.022, 5.938, 6.265], [6.277, 7.185, 8.283], [6.376, 8.083, 12.868], [3.202, 4.806, 6.299], [3.911, 0.792, 6.968], [8.727, 9.536, 7.48], [6.155, 3.16, 9.934], [3.847, 7.892, 8.034], [0.654, 3.922, 12.576], [3.892, 2.138, 6.01], [4.679, 3.568, 8.023], [0.535, 7.675, 8.368], [0.061, 2.708, 6.559], [6.754, 4.726, 11.794], [7.195, 4.681, 6.061], [7.486, 8.92, 6.648], [1.434, 8.998, 8.612], [0.747, 5.16, 5.548], [4.482, 10.458, 18.979], [3.81, 9.864, 6.188], [10.087, 7.665, 9.749], [7.794, 8.344, 10.781], [3.208, 1.542, 12.419], [1.628, 3.268, 11.385], [7.202, 4.192, 7.599], [10.064, 4.243, 6.21], [4.962, 5.81, 9.918], [1.01, 6.791, 13.494], [5.148, 2.332, 8.951], [7.341, 6.294, 6.0], [0.371, 0.977, 8.815], [3.192, 2.759, 11.326], [2.233, 10.497, 10.524], [2.702, 7.331, 5.676], [9.688, 4.899, 7.661], [8.979, 2.593, 8.635], [5.714, 4.137, 5.583], [0.726, 7.932, 12.368], [1.198, 5.446, 12.624], [8.458, 4.975, 9.904], [9.943, 1.676, 7.683], [3.635, 9.47, 12.577], [5.21, 1.019, 7.964], [6.245, 8.418, 16.038], [9.817, 1.746, 24.573], [1.077, 10.478, 18.984], [9.909, 10.535, 20.938], [1.068, 4.139, 22.557], [2.82, 5.556, 23.038], [1.068, 2.894, 24.145], [8.073, 8.138, 24.148], [10.039, 6.496, 19.173], [6.32, 5.557, 23.038], [8.009, 4.033, 20.409], [2.826, 2.769, 20.632], [7.974, 9.244, 20.42], [0.95, 9.182, 16.095], [2.846, 1.301, 19.077], [6.335, 7.966, 20.616], [8.079, 9.388, 22.565], [9.677, 2.812, 20.438], [1.069, 6.667, 22.758], [9.82, 10.802, 23.051], [1.071, 9.388, 22.565], [1.103, 3.886, 20.428], [2.905, 7.957, 20.776], [9.824, 9.435, 24.527], [2.819, 9.437, 24.521], [8.069, 2.891, 24.143], [2.817, 4.189, 24.513], [8.64, 9.394, 16.422], [6.186, 6.53, 19.073], [9.818, 4.187, 24.518], [4.568, 1.418, 22.754], [1.155, 5.208, 18.876], [8.166, 10.839, 19.128], [6.258, 10.544, 20.847], [4.497, 7.802, 18.746], [4.561, 9.104, 20.473], [2.846, 6.57, 19.263], [4.571, 6.671, 22.75], [7.408, 8.335, 18.391], [6.317, 4.188, 24.509], [2.773, 5.283, 20.898], [2.817, 10.805, 23.047], [6.211, 1.269, 19.114], [2.824, 6.994, 24.566], [8.848, 4.304, 16.194], [8.071, 1.415, 22.759], [9.931, 5.298, 20.887], [1.167, 7.752, 19.084], [1.092, 2.548, 18.814], [2.819, 1.748, 24.569], [6.689, 2.976, 15.782], [1.067, 1.416, 22.76], [4.566, 4.144, 22.554], [6.319, 10.806, 23.046], [6.3, 5.307, 20.822], [6.321, 6.994, 24.565], [6.407, 2.761, 20.652], [8.075, 4.139, 22.557], [8.072, 6.668, 22.754], [9.987, 1.22, 19.233], [4.587, 3.847, 20.429], [4.568, 2.894, 24.139], [4.572, 8.141, 24.144], [9.82, 6.992, 24.57], [9.821, 5.554, 23.042], [4.606, 2.504, 18.862], [1.071, 8.139, 24.149], [9.595, 8.058, 20.373], [6.322, 9.436, 24.518], [2.794, 10.502, 20.898], [4.57, 9.393, 22.562], [6.317, 1.748, 24.567], [1.114, 9.167, 20.5], [10.358, 6.684, 14.631], [10.046, 10.323, 16.05], [8.721, 2.62, 14.428], [5.919, 10.5, 11.625], [2.802, 1.179, 17.087], [10.193, 6.896, 17.078], [9.79, 10.925, 14.55], [4.516, 5.283, 18.989], [4.009, 9.506, 16.728], [6.514, 5.461, 17.096], [2.365, 6.888, 17.003], [1.463, 2.973, 16.433], [0.609, 3.179, 13.974], [8.969, 8.89, 13.131], [8.156, 5.641, 19.054], [5.229, 9.113, 11.905], [7.351, 3.94, 16.951], [10.016, 1.228, 17.008], [1.067, 7.382, 16.094], [8.128, 6.771, 15.724], [6.385, 10.725, 17.273], [7.588, 2.986, 18.453]]}, "run_times": ["melt and quench of 2 cells with the learned potential PET-MAD, 64 runs (166 atoms): 2,007 to 5,670 s each on 4 vCPUs (AMD EPYC, Intel Xeon).", "r²SCAN relaxation, 128 runs (166 atoms): 115 to 1,144 s each on 16 vCPUs (AMD EPYC, Intel Xeon).", "HSE06 single point, 4 runs (166 atoms): 723 to 1,045 s each on 16 vCPUs (AMD EPYC, Intel Xeon)."]}